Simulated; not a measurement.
{"reaction": "[Sc(C₂O₄)(H₂O)₅]⁺ + C₂O₄²⁻ ⇌ [Sc(C₂O₄)₂(H₂O)₃]⁻ + 2 H₂O", "what": "Binding of C₂O₄²⁻, to give Sc(III) with 2 × oxalate, at a net charge of −1", "ligand": {"name": "oxalate", "as_a_neutral_molecule": "C₂H₂O₄", "SMILES_without_its_movable_protons,_and_with_its_donors_numbered": "[O-:1]C(=[O:2])C([O-:3])=[O:4]"}, "about": "An equilibrium in water at 25 °C and infinite dilution, of the sort that decides what wet etches, cleans and polishes dissolve and keep in solution. A complex here has one central atom, and is given in its lowest form found, with whatever number of bound waters that has. Ions and ligands are crossed to fill series, so many of these species would really precipitate, polymerise or react further, or form too slowly to be seen, and none of that is considered.", "series": ["Binding of C₂O₄²⁻, to give M(III) with 2 × oxalate, at a net charge of −1", "Binding of L, with a charge of −2, to give Sc(III) with 2 × L, at a net charge of −1", "Binding of C₂O₄²⁻, to give Sc(III) with n × oxalate, at a net charge of +3 − 2n"], "method": {"solvent": "There are two models of the water, both inside a continuum. The fuller one gives each solute 12 explicit outer waters, beyond any that are bound to its centre. The other has no outer waters. The continuum has no hydrogen bonds, and hydrates small or highly charged ions too weakly, so without outer waters a reaction that neutralises charge is often too favourable by many powers of ten.", "structures": "The learned potential OrbMol-v2, with a cheap continuum and corrections from DFT, searched the number of bound waters, the donors, the protons' places, the shape and the conformation. The lowest forms were then relaxed in B3LYP-D4 by PySCF, in C-PCM water with SMD's radii, with def2-SVP on H to F, def2-TZVP on heavier atoms (less the main groups' f functions), and diffuse functions on N, chalcogens and halogens. They were ranked by their free energy in ωB97M-V, the main method, less 8 kJ/mol for each bound water, which is our estimate of its gain from outer waters. The lowest was given outer waters, as were any close second and any likely form with one or two more bound waters, which may last only among outer ones. The lowest of those was then taken, by that method and the potential's vibrations, or by DFT's own where those were in doubt. It's used in every method. The model with no outer waters uses the form from which that cluster was begun, which needn't be its own lowest. Except under its clusters, a species is described below as it is with no outer waters.", "outer_waters": "The learned potential searched about 250 arrangements of the outer waters on that form, and B3LYP-D4 relaxed the whole of the likeliest cluster in which the solute keeps its protons and ligands. Its vibrations are from one-sided differences of DFT's forces, less the potential's estimate of their anharmonic error. A solute X has the chemical potential of X(H₂O)₁₂, less that of (H₂O)₁₂ at a twelfth of the liquid's concentration. One minimum so stands for the liquid's many arrangements. Bound waters may come off as it relaxes, which leaves more than 12 outer ones, and those further ones are subtracted at water's own chemical potential. The solute's conformation isn't searched again among the waters, so it may keep an inner hydrogen bond that they would really open. A free ligand, or an ion with only water's ligands, usually has the mean of two or three independent searches. Any CCSD(T) value with outer waters is ωB97M-V's, plus what CCSD(T) changes in the reaction without them, in which each proton is for this counted as H₃O⁺ less H₂O. There is none if a species has another form among the waters.", "free_energies": "All methods share the terms for nuclear motion: a rigid rotor with B3LYP-D4's unscaled harmonic vibrations, from differences of its forces, with Grimme's free-rotor entropy for modes under about 100 cm⁻¹. Small imaginary wavenumbers, which waters' nearly free turns often give, count as real. The terms include the spin's multiplicity and the symmetry number, which for a complex and its clusters is that of its donors on the nearest ideal polyhedron, halved if it's chiral and its ligand isn't. A linear complex has the whole molecule's, if that is larger. Other forms, conformers and orbital degeneracy aren't counted. Solutes are at 1 mol/L, and water is the pure liquid.", "energies": "Final energies are single points by PySCF, in the def2-TZVPD basis with density fitting, in SMD's continuum of water at 25 °C, with SMD18's radii for Br and I and at least 2 Å for each metal. Elements past Kr have def2's scalar-relativistic core potentials, and there is no other relativity, no spin–orbit coupling and no counterpoise correction. The second continuum is C-PCM, with 1.2 times the van der Waals radii (1.32 Å for H, and at least 2.4 Å for metals) and no surface tensions. The values in a vacuum are on the same structures. There most ions with two or more negative charges don't bind their last electrons, which only the basis holds in. CCSD(T) is a composite estimate of its basis limit in a vacuum, with ωB97M-V's solvation energy added: Hartree–Fock in quadruple zeta, MP2's correlation extrapolated from triple and quadruple zeta (both by PySCF), and Psi4's DLPNO-CCSD(T) less its local MP2 in triple zeta, with its normal cut-offs, but for a tight one on pairs and looser ones on triples. The bases are jun-cc-pV(n+d)Z for H, B to F and Al to Cl, cc-pwCVnZ for the d block, and aug-cc-pwCVnZ less its highest diffuse shell for the heavier p block, with core potentials from Cu on. The d block's outer cores and the heavier p block's d shells are correlated, and other cores are frozen. On 14 small reactions of ours, the local approximation was 0.014 eV (0.6% of their mean size) from canonical CCSD(T) on average, and at most 0.04 eV (3%), and bound every complex a little too weakly.", "water": "With outer waters, a water molecule's chemical potential is the step from (H₂O)₁₂ to (H₂O)₁₃, by the means of about 16 searches of each. Without them, it's that of one molecule in the continuum, at 55.34 mol/L.", "properties": "Charges, spins and Wiberg's bond orders are of ωB97M-V's orbitals in SMD, in intrinsic atomic orbitals that are built on the free atoms' Hartree–Fock orbitals. The frontier levels are that calculation's too, where the lowest empty one is often a diffuse state, and the dipole is about the centre of mass.", "tests": "Of 464 species that were searched again with twice the starts, 13 came out over 14 kJ/mol lower with outer waters, which is 2.5 powers of ten in a constant, and 13 as much higher. The largest fall was 25 kJ/mol. Of 925 searches of outer waters on ions that had several, 1 ended over 25 kJ/mol above their middle one, or the lower of two. Such a stray is left out, but wouldn't be noticed in a complex with a ligand, which nearly always has only one. In 189 reactions with no outer waters, ωB97M-V/def2-QZVPPD was 2.9 kJ/mol from the main method on average (4.2% of their free energies' mean size). In 189 reactions with no outer waters, ωB97M-V by Psi4 was 0.9 kJ/mol from the main method on average (1.3% of their free energies' mean size).", "runs": "The runs below include those on rival forms, whose warnings needn't apply to the forms that are used."}, "results": [{"model": "with 12 outer waters", "equation": "[Sc(C₂O₄)(H₂O)₅]⁺ + C₂O₄²⁻ ⇌ [Sc(C₂O₄)₂(H₂O)₃]⁻ + 2 H₂O", "known_error": "Against 553 binding constants that were measured, or follow from measured constants, ωB97M-V's values with 12 outer waters were 2.5 powers of ten off on average (50% of their mean size), with a mean error of +1.8. The other methods' average misses were: PBE0-D3(BJ) 3.3, r²SCAN-D4 2.9, CCSD(T) 2.5 (on 131). Between like-charged cases that differ only in the ion or the ligand, the 2741 changes were off by 67% of their measured mean size, and 92% of the 1754 of a power of ten or more had the right sign. Within one oxidation state, the 2708 changes were off by 67% of their measured mean size, and 92% of the 1736 of a power of ten or more had the right sign. The check of ωB97M-V, whose marks were 2 powers of ten, 50% and 85%, was missed. For the 172 with a ligand that we class, like this one, as binding by two donors, the mean error was +2.3, with a standard deviation of 1.8. For the 7 with this case's charges, the mean error was +0.3, with a standard deviation of 2.8. For the 7 with this ion, the mean error was +0.7, with a standard deviation of 2.4. For the 9 with this ligand, the mean error was +1.9, with a standard deviation of 1.5.", "scatter": "Independent searches of one solute's outer waters scatter by about 6 kJ/mol, which here is a standard deviation of about 1.5 in the value.", "log₁₀ K of binding": {"ωB97M-V": 7.3, "PBE0-D3(BJ)": 6.8, "r²SCAN-D4": 6.2, "CCSD(T)": 8.0}, "agreement": "The 4 methods agree in sign, and span 1.8, or 25% of ωB97M-V's value. They share the structures and the model of the water, whose errors aren't in that spread."}, {"model": "with no outer waters", "equation": "[Sc(C₂O₄)(H₂O)₅]⁺ + C₂O₄²⁻ ⇌ [Sc(C₂O₄)₂(H₂O)₃]⁻ + 2 H₂O", "known_error": "Against 553 binding constants that were measured, or follow from measured constants, ωB97M-V's values with no outer waters were 9.3 powers of ten off on average (185% of their mean size), with a mean error of +9.3. The other methods' average misses were: PBE0-D3(BJ) 10.0, r²SCAN-D4 10.1, LC-ωPBE-D3(BJ) 10.4, CCSD(T) 9.1 (on 188). Between like-charged cases that differ only in the ion or the ligand, the 2741 changes were off by 121% of their measured mean size, and 93% of the 1754 of a power of ten or more had the right sign. Within one oxidation state, the 2708 changes were off by 120% of their measured mean size, and 93% of the 1736 of a power of ten or more had the right sign. The check of ωB97M-V, whose marks were 2 powers of ten, 50% and 85%, was missed. For the 172 with a ligand that we class, like this one, as binding by two donors, the mean error was +9.8, with a standard deviation of 4.6. For the 7 with this case's charges, the mean error was +9.1, with a standard deviation of 3.3. For the 7 with this ion, the mean error was +13.3, with a standard deviation of 3.9. For the 9 with this ligand, the mean error was +8.8, with a standard deviation of 1.9.", "log₁₀ K of binding": {"ωB97M-V": 16.6, "PBE0-D3(BJ)": 16.3, "r²SCAN-D4": 16.7, "LC-ωPBE-D3(BJ)": 16.6, "CCSD(T)": 17.3}, "agreement": "The 5 methods agree in sign, and span 1.0, or 6% of ωB97M-V's value. They share the structures and the model of the water, whose errors aren't in that spread.", "in_another_continuum": {"ωB97M-V in C-PCM": 24.1}}], "free_energy's_parts_kJ_per_mol": {"ωB97M-V energy in a vacuum": -1056.3, "ωB97M-V SMD solvation": 972.0, "B3LYP-D4 nuclear motion, with spin and symmetry": -10.5, "total with no outer waters": -94.8, "ωB97M-V change to the model with outer waters": 52.9, "total with 12 outer waters": -41.9}, "species": [{"species": "[Sc(C₂O₄)(H₂O)₅]⁺", "spin": "singlet", "coordination_number": 7, "shape": "capped trigonal prismatic", "opposite_each_other": ["H₂O and H₂O"], "bonds_to_the_centre": [{"donor": "carboxyl O of C₂O₄", "B3LYP-D4_lengths_Å": [2.112, 2.113], "ωB97M-V_bond_orders": [0.45, 0.45]}, {"donor": "H₂O", "B3LYP-D4_lengths_Å": [2.176, 2.184, 2.206, 2.218, 2.271], "ωB97M-V_bond_orders": [0.36, 0.35, 0.34, 0.33, 0.29]}], "ωB97M-V_charges_e": {"Sc": 1.47, "C₂O₄": -1.41, "H₂O, on average": 0.19}, "most_positive_proton": {"on": "O", "ωB97M-V_charge_e": 0.445, "B3LYP-D4_bond_length_Å": 0.971}, "ωB97M-V_levels_eV": {"highest filled": -9.988, "lowest empty": 0.405}, "ωB97M-V_dipole_D": 32.53, "ωB97M-V_SMD_solvation_energy_kJ_per_mol": -565.3, "CCSD_T1_diagnostic": 0.0163, "B3LYP-D4_zero_point_energy_kJ_per_mol": 390.6, "symmetry_number": 2, "searched": {"relaxations by the learned potential": 220, "constitutions ranked by DFT": 32, "forms that DFT began to relax": 9}, "other_forms": [{"form": "[Sc(C₂O₄)(H₂O)₆]⁺", "spin": "singlet", "shape": "square antiprismatic", "donors": {"carboxyl O of C₂O₄": 2, "H₂O": 6}, "free_energy_above_it_with_no_outer_waters_kJ_per_mol": {"ωB97M-V": 10.9, "PBE0-D3(BJ)": 17.2, "r²SCAN-D4": 8.8, "LC-ωPBE-D3(BJ)": 18.0}}, {"form": "[Sc(C₂O₄)(H₂O)₄]⁺", "spin": "singlet", "shape": "octahedral", "donors": {"carboxyl O of C₂O₄": 2, "H₂O": 4}, "free_energy_above_it_with_no_outer_waters_kJ_per_mol": {"ωB97M-V": 5.1, "PBE0-D3(BJ)": -0.4, "r²SCAN-D4": 7.2, "LC-ωPBE-D3(BJ)": -1.7}}], "forms_compared_with_outer_waters": {"about": "Each is from its own search, and as DFT left it. Their free energies are by ωB97M-V and the learned potential's vibrations, and are unsure by about 10 kJ/mol. ", "forms": [{"form": "[Sc(C₂O₄)(H₂O)₅]⁺", "spin": "singlet", "shape": "capped trigonal prismatic", "donors": {"carboxyl O of C₂O₄": 2, "H₂O": 5}, "free_energy_kJ_per_mol": 0}, {"form": "[Sc(C₂O₄)(H₂O)₆]⁺", "spin": "singlet", "shape": "square antiprismatic", "donors": {"carboxyl O of C₂O₄": 2, "H₂O": 6}, "free_energy_kJ_per_mol": 19}]}, "its_clusters_with_outer_waters": [{"hydrogen_bonds_given_to_the_outer_waters": 8, "hydrogen_bonds_taken_from_them": 3, "ωB97M-V_charge_on_them_e": 0.5, "B3LYP-D4_bonds_to_the_centre_Å": {"carboxyl O of C₂O₄": [2.148, 2.175], "H₂O": [2.136, 2.14, 2.164, 2.228, 2.31]}, "ωB97M-V_chemical_potential_less_that_with_no_outer_waters_kJ_per_mol": -39.9}]}, {"species": "C₂O₄²⁻", "spin": "singlet", "ωB97M-V_most_negative_donor's_charge_e": -0.78, "ωB97M-V_levels_eV": {"highest filled": -8.676, "lowest empty": 1.176}, "ωB97M-V_dipole_D": 0.0, "ωB97M-V_SMD_solvation_energy_kJ_per_mol": -932.7, "CCSD_T1_diagnostic": 0.0196, "B3LYP-D4_zero_point_energy_kJ_per_mol": 61.3, "symmetry_number": 4, "searched": {"relaxations by the learned potential": 176, "constitutions ranked by DFT": 1, "forms that DFT began to relax": 2}, "its_clusters_with_outer_waters": [{"hydrogen_bonds_given_to_the_outer_waters": 0, "hydrogen_bonds_taken_from_them": 8, "ωB97M-V_charge_on_them_e": -0.58, "ωB97M-V_chemical_potential_less_that_with_no_outer_waters_kJ_per_mol": -24.8}, {"hydrogen_bonds_given_to_the_outer_waters": 0, "hydrogen_bonds_taken_from_them": 8, "ωB97M-V_charge_on_them_e": -0.53, "ωB97M-V_chemical_potential_less_that_with_no_outer_waters_kJ_per_mol": -19.6}, {"hydrogen_bonds_given_to_the_outer_waters": 0, "hydrogen_bonds_taken_from_them": 8, "ωB97M-V_charge_on_them_e": -0.59, "ωB97M-V_chemical_potential_less_that_with_no_outer_waters_kJ_per_mol": -25.5}]}, {"species": "[Sc(C₂O₄)₂(H₂O)₃]⁻", "spin": "singlet", "coordination_number": 7, "shape": "pentagonal bipyramidal", "opposite_each_other": ["H₂O and carboxyl O of C₂O₄"], "bonds_to_the_centre": [{"donor": "carboxyl O of C₂O₄", "B3LYP-D4_lengths_Å": [2.099, 2.145, 2.146, 2.168], "ωB97M-V_bond_orders": [0.45, 0.41, 0.41, 0.38]}, {"donor": "H₂O", "B3LYP-D4_lengths_Å": [2.214, 2.241, 2.246], "ωB97M-V_bond_orders": [0.32, 0.3, 0.3]}], "ωB97M-V_charges_e": {"Sc": 1.4, "C₂O₄, on average": -1.46, "H₂O, on average": 0.17}, "most_positive_proton": {"on": "O", "ωB97M-V_charge_e": 0.44, "B3LYP-D4_bond_length_Å": 0.971}, "ωB97M-V_levels_eV": {"highest filled": -9.804, "lowest empty": 0.604}, "ωB97M-V_dipole_D": 23.47, "ωB97M-V_SMD_solvation_energy_kJ_per_mol": -464.4, "CCSD_T1_diagnostic": 0.0172, "B3LYP-D4_zero_point_energy_kJ_per_mol": 328.9, "symmetry_number": 1, "searched": {"relaxations by the learned potential": 308, "constitutions ranked by DFT": 32, "forms that DFT began to relax": 9}, "other_forms": [{"form": "[Sc(C₂O₄)₂(H₂O)₂]⁻", "spin": "singlet", "shape": "octahedral", "donors": {"carboxyl O of C₂O₄": 4, "H₂O": 2}, "free_energy_above_it_with_no_outer_waters_kJ_per_mol": {"ωB97M-V": 2.9, "PBE0-D3(BJ)": -4.3, "r²SCAN-D4": 3.6, "LC-ωPBE-D3(BJ)": -3.9}}, {"form": "[Sc(C₂O₄)₂(H₂O)₄]⁻", "spin": "singlet", "shape": "dodecahedral", "donors": {"carboxyl O of C₂O₄": 4, "H₂O": 4}, "free_energy_above_it_with_no_outer_waters_kJ_per_mol": {"ωB97M-V": 19.8, "PBE0-D3(BJ)": 26.9, "r²SCAN-D4": 18.4, "LC-ωPBE-D3(BJ)": 26.7}}], "B3LYP-D4_harmonic_wavenumbers_cm⁻¹": "22i 30 39 56 56 79 103 114 129 140 151 154 160 190 202 232 238 254 268 280 285 295 301 332 343 348 354 370 486 492 492 508 525 532 541 579 592 777 778 858 861 898 908 1308 1316 1418 1432 1544 1544 1566 1674 1674 1681 1695 3753 3757 3758 3832 3843 3843", "B3LYP-D4_atoms_Å": "Sc 0.000 0.000 0.000; O 2.007 0.580 -0.203; C 2.409 1.146 -1.287; O 3.552 1.542 -1.514; C 1.281 1.307 -2.364; O 0.146 0.859 -1.985; O 1.538 1.827 -3.454; O 0.588 -1.756 1.083; C 0.644 -1.733 2.364; O 0.958 -2.673 3.096; C 0.261 -0.345 2.970; O -0.029 0.531 2.079; O 0.256 -0.172 4.190; O -2.162 -0.476 0.048; O -0.013 -1.726 -1.429; O -0.777 2.100 0.169; H -1.249 2.369 0.973; H -0.214 -2.614 -1.095; H -2.549 -1.117 -0.568; H -1.237 2.506 -0.582; H -2.826 0.219 0.182; H -0.448 -1.640 -2.292", "forms_compared_with_outer_waters": {"about": "Each is from its own search, and as DFT left it. Their free energies are by ωB97M-V and the learned potential's vibrations, and are unsure by about 10 kJ/mol. ", "forms": [{"form": "[Sc(C₂O₄)₂(H₂O)₃]⁻", "spin": "singlet", "shape": "pentagonal bipyramidal", "donors": {"carboxyl O of C₂O₄": 4, "H₂O": 3}, "free_energy_kJ_per_mol": 0}, {"form": "[Sc(C₂O₄)₂(H₂O)₄]⁻", "spin": "singlet", "shape": "square antiprismatic", "donors": {"carboxyl O of C₂O₄": 4, "H₂O": 4}, "free_energy_kJ_per_mol": 4}]}, "its_clusters_with_outer_waters": [{"hydrogen_bonds_given_to_the_outer_waters": 6, "hydrogen_bonds_taken_from_them": 8, "ωB97M-V_charge_on_them_e": -0.02, "B3LYP-D4_bonds_to_the_centre_Å": {"carboxyl O of C₂O₄": [2.145, 2.154, 2.187, 2.196], "H₂O": [2.173, 2.2, 2.232]}, "ωB97M-V_chemical_potential_less_that_with_no_outer_waters_kJ_per_mol": -28.4}], "the_first_cluster's_B3LYP-D4_atoms_Å": "Sc 0.000 0.000 0.000; O 2.086 0.317 -0.383; C 2.477 0.845 -1.477; O 3.645 1.062 -1.814; C 1.306 1.231 -2.433; O 0.160 0.935 -1.981; O 1.524 1.782 -3.529; O 0.552 -1.856 0.945; C 0.795 -1.914 2.189; O 1.086 -2.946 2.818; C 0.686 -0.542 2.916; O 0.359 0.410 2.118; O 0.892 -0.445 4.124; O -2.128 -0.208 0.387; O -0.332 -1.587 -1.487; O -0.482 2.163 0.261; H -0.826 2.480 1.130; H -0.585 -2.488 -1.174; H -2.444 -1.134 0.590; H -0.992 2.605 -0.451; H -2.715 0.140 -0.332; H -0.935 -1.357 -2.247; O -1.787 2.791 -2.154; H -1.150 2.053 -2.294; H -1.447 3.476 -2.768; O -0.649 0.851 -5.157; H 0.094 1.235 -4.644; H -1.213 1.610 -5.369; O 0.731 -5.127 1.159; H 0.890 -4.385 1.793; H 0.378 -5.851 1.699; O 3.891 2.497 -4.802; H 3.542 2.844 -5.636; H 3.094 2.215 -4.301; O -1.008 2.652 2.890; H -0.500 1.809 2.876; H -1.891 2.408 3.207; O -2.856 -2.703 0.978; H -2.286 -3.272 0.404; H -3.768 -2.927 0.738; O -3.550 0.753 -1.728; H -3.146 1.627 -1.935; H -4.508 0.892 -1.707; O 5.589 0.252 0.003; H 6.434 0.445 -0.429; H 4.905 0.543 -0.645; O -2.037 -0.893 -3.455; H -2.656 -0.336 -2.936; H -1.566 -0.265 -4.052; O -0.080 4.185 -3.907; H 0.486 3.388 -3.862; H -0.314 4.267 -4.844; O 1.748 -3.413 5.467; H 1.686 -2.595 5.981; H 1.502 -3.146 4.552; O -1.073 -4.070 -0.571; H -0.417 -4.512 0.031; H -1.361 -4.745 -1.203"}], "run_times": ["a search by a learned potential (OrbMol-v2, with a cheap continuum), with single points and forces by B3LYP-D4 in C-PCM water in PySCF, 2 runs (28 to 31 atoms): 770 to 1,185 s each on 16 vCPUs (AMD EPYC, Intel Xeon).", "relaxation of the likeliest forms by B3LYP-D4 in C-PCM water, in PySCF (25 atoms): 1,392 s on 8 vCPUs (AMD EPYC).", "a search by a learned potential (OrbMol-v2, with a cheap continuum), with single points by B3LYP-D4 in C-PCM water in PySCF, 2 runs (3 to 6 atoms): 18 to 52 s each on 8 vCPUs (AMD EPYC).", "relaxation of the likeliest forms by B3LYP-D4 in C-PCM water, in PySCF, 2 runs (3 to 6 atoms): 17 to 27 s each on 4 vCPUs (AMD EPYC).", "vibrations by B3LYP-D4 in C-PCM water, in PySCF, 2 runs (3 to 6 atoms): 5 to 36 s each on 4 vCPUs (AMD EPYC).", "def2-TZVPD single points in PySCF, in four functionals in SMD water, and in ωB97M-V also in C-PCM and a vacuum, 5 runs (3 to 22 atoms): 11 to 893 s each on 4 vCPUs (AMD EPYC).", "def2-TZVPD single points in PySCF, in four functionals in SMD water, and in ωB97M-V also in C-PCM and a vacuum, 5 runs (19 to 25 atoms): 558 to 934 s each on 8 vCPUs (AMD EPYC, Intel Xeon).", "vibrations by B3LYP-D4 in C-PCM water, in PySCF, 6 runs (19 to 25 atoms): 381 to 2,098 s each on 16 vCPUs (AMD EPYC).", "a search of outer waters by a learned potential (OrbMol-v2, with a cheap continuum), 7 runs (42 to 61 atoms): 415 to 1,556 s each on 32 vCPUs (AMD EPYC, Intel Xeon).", "relaxation with outer waters by B3LYP-D4 in C-PCM water, in PySCF, 4 runs (42 to 58 atoms): 591 to 2,362 s each on 16 vCPUs (AMD EPYC, Intel Xeon).", "def2-TZVPD single points in PySCF, in three functionals in SMD water, 4 runs (58 to 61 atoms): 819 to 1,830 s each on 32 vCPUs (AMD EPYC, Intel Xeon).", "relaxation with outer waters by B3LYP-D4 in C-PCM water, in PySCF, 3 runs (58 to 61 atoms): 771 to 1,125 s each on 32 vCPUs (AMD EPYC).", "vibrations with outer waters by B3LYP-D4 in C-PCM water, in PySCF, 9 runs (42 to 58 atoms): 1,340 to 6,217 s each on 32 vCPUs (AMD EPYC, Intel Xeon).", "def2-TZVPD single points in PySCF, in three functionals in SMD water, 3 runs (42 atoms): 539 to 714 s each on 16 vCPUs (AMD EPYC).", "relaxation of the likeliest forms by B3LYP-D4 in C-PCM water, in PySCF (28 atoms): 1,193 s on 16 vCPUs (AMD EPYC)."]}